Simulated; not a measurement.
{"material": "amorphous SiO₂/largely crystalline HfO₂ with an oxide layer of 50% Al and 50% Ho, at 10.9×10¹⁴ cations/cm²", "family": "thinner and thicker dipole layers between amorphous silica and largely crystalline hafnia", "design": {"dopant": "Al", "codopant": "Ho", "share": 50, "cations": 12}, "added_cations_1e14_per_cm2": {"Al": 5.44, "Ho": 5.44}, "method": "Learned potentials made this structure. NEP89 quenched the two films, and PET-MAD relaxed them, and then, with every mass set to 25 u, melted the middle of the stack at 5000 K, held it at 3200 K for 4.5 ps, cooled it to 1400 K in 9 ps and then to 100 K, and relaxed it. r²SCAN in our DFT code at 500 eV (PAW, Γ point, dipole correction) then relaxed it for up to 12 steps, towards 0.12 eV/Å. Atoms tagged 0 stayed where the potentials put them, and those tagged 2 moved as one body. The undoped stacks' and crystalline oxides' values were calculated beforehand in our DFT code, with the same PAW files. A threshold shift is the vacuum step of a blank, which is the same stack with a layer of HfO₂, less this stack's. The learned potential is poor for open 4f shells, so it melted Y in place of Ho, and only the DFT relaxation tells the two apart. There Ho is trivalent, with its 4f electrons held in the core, so their levels are left out of the gap. The blank's layer has as many cations as this one. What HSE06 adds to the blank is taken from a blank with eight. No cell was tested for whether bonds still join the silica to the hafnia.", "check_against_measurements": "At this dose the method failed its check. With La, Al and Y, mean shifts from the blank were 0.37 V off, where predicting no shift gives 0.29, though the three came out in the measured order. From the stack with no layer, which wasn't the check's zero, they were 0.20 V off. The measured values were interpolated or scaled from other doses, and the other elements and quantities are unchecked at this one. Measured with Al alone, in other stacks: +40 mV for each 10¹⁴/cm² (Suarez-Segovia et al., IEEE Electron Device Letters), and +0.12 V for 0.56 nm of its oxide (Zheng et al., IEEE Transactions on Electron Devices, 2022). No measured shift was compared for Ho.", "limits": "There is no silicon channel, gate metal or fixed charge, and the layer was put at the interface by hand. The potentials have no explicit long-range electrostatics. PET-MAD's energies favour large dipoles more than r²SCAN's do, so it probably exaggerates differences between layers. The slab's free faces can set its gap. The melt's height is fixed by an assumed volume for each oxide, which the added thickness mostly repeats.", "note": "This is one small glass. Its step scatters from glass to glass by 0.6 to 1.2 V, depending on the layer, so only the mean of many is a prediction. A state's shares are as our DFT code divides it among the atoms, and another division would give other shares.", "caution": "Some of these results are doubtful; see the notes after them.", "zero_of_the_shifts": "The blank only adds HfO₂ to HfO₂, which should shift nothing, yet its vacuum step lies 0.41 ± 0.05 V from that of the stack with no layer, for an unknown cause. So the zero of these shifts is unsure by about that much, and those from the blank were mostly more negative than the measured ones. This layer's mean shift is negative from the blank and positive from the stack with no layer, so the calculation doesn't show which way it moves a threshold.", "threshold_shift_of_all_cells_V": {"mean": -0.282, "standard_error": 0.087, "cells": 128, "mean_from_the_stack_with_no_layer": 0.128}, "r2SCAN": {"vacuum_step_hafnia_less_silica_eV": -1.061, "slab_gap_eV": 4.017, "highest_filled_state_shares": {"O": 0.94, "Si": 0.0, "Hf": 0.01, "Ho": 0.03, "Al": 0.02}, "lowest_empty_state_shares": {"O": 0.41, "Si": 0.0, "Hf": 0.59, "Ho": 0.0, "Al": 0.0}, "threshold_shift_V": -0.488, "largest_force_left_eV_per_angstrom": 0.112, "dopants": {"Al": {"effective_coordination_number": 4.13, "oxygen_bond_angstrom": 1.792, "share_of_its_oxygens_on_Si": 0.3, "share_of_its_oxygens_on_Hf": 0.5}, "Ho": {"effective_coordination_number": 5.0, "oxygen_bond_angstrom": 2.223, "share_of_its_oxygens_on_Si": 0.38, "share_of_its_oxygens_on_Hf": 0.54}}, "Si_O_Si_bridges": 42, "oxygens_on_one_Si": 12, "O_O_bonds": 0}, "structure_from_the_learned_potentials": {"cell_angstrom": [10.5, 10.5, 30.0], "elements": "O Si O Si O O O Si O O Si Si O O Si Si O Si O Si O O O O O O Si O O Si Si O Si O O O O O O O O O Si O Si Si Si Si O O O O O O O O Si Si O O O O Si Si O O Si O O O O Si O O Hf O Hf O O O O O O O Hf Hf O Hf O O O O O O O O O O O Hf O Hf O O O Hf Hf O Hf O Hf O O O O Hf O O O O O Hf Hf Hf O Hf O Hf O O O O O Hf Hf O Hf Hf Hf O Hf O Hf O O O O O Ho Ho Ho Ho O Al O O O O O O O O Al Ho Al O Ho O O Al Al O Al O", "tags": "100110101110011100010110001110011100100000011001011110001000101100111110121121111111111222122111222222212111222122212121222111112221211222211122111111111111111111111111111111", "positions_angstrom": [[7.479, 3.194, 11.382], [8.084, 5.656, 6.547], [2.458, 1.23, 7.743], [1.394, 1.207, 14.854], [3.896, 5.936, 9.801], [4.621, 7.228, 5.452], [2.653, 3.301, 9.737], [8.967, 0.831, 7.131], [2.516, 7.283, 13.176], [3.666, 9.039, 11.558], [3.484, 4.524, 10.491], [7.81, 8.662, 6.748], [7.625, 8.585, 8.382], [8.107, 6.896, 10.254], [1.832, 6.295, 12.127], [7.812, 8.427, 9.947], [8.011, 5.58, 8.175], [2.859, 3.557, 5.714], [8.404, 7.239, 6.22], [9.402, 5.466, 12.314], [5.014, 1.647, 7.19], [8.485, 6.614, 12.842], [1.22, 0.532, 13.387], [6.356, 9.006, 6.116], [0.539, 3.223, 7.912], [4.599, 8.04, 7.915], [5.931, 2.888, 11.127], [9.486, 4.976, 10.734], [9.207, 4.045, 13.117], [5.016, 5.669, 5.866], [3.93, 6.607, 8.342], [6.684, 8.73, 11.021], [1.231, 7.382, 9.18], [2.63, 4.925, 11.798], [9.648, 1.973, 6.183], [4.716, 5.544, 7.444], [3.579, 9.496, 14.274], [10.43, 6.488, 8.899], [6.643, 5.344, 5.782], [5.637, 10.237, 8.705], [2.336, 6.854, 8.099], [2.965, 3.714, 7.325], [6.07, 1.26, 8.337], [0.62, 0.075, 10.945], [3.698, 8.443, 13.033], [10.417, 3.417, 6.393], [4.815, 8.59, 6.386], [10.417, 0.262, 12.426], [9.85, 0.458, 8.426], [9.331, 9.807, 13.121], [6.373, 10.322, 12.892], [0.487, 0.339, 15.921], [1.48, 7.076, 10.767], [3.967, 4.629, 5.119], [7.546, 1.38, 7.69], [0.984, 8.976, 8.991], [6.214, 1.234, 13.567], [3.644, 0.997, 6.601], [3.87, 9.921, 6.171], [9.304, 4.615, 6.162], [4.954, 4.104, 10.991], [1.226, 3.705, 5.41], [9.027, 5.898, 9.437], [8.547, 2.72, 12.5], [8.76, 9.914, 6.344], [3.258, 1.998, 5.354], [10.401, 10.001, 9.619], [2.864, 1.62, 15.378], [5.857, 2.013, 9.775], [0.494, 5.648, 12.894], [9.123, 9.29, 10.292], [2.073, 2.758, 8.278], [9.663, 1.705, 12.069], [3.246, 9.119, 23.059], [6.813, 4.368, 20.867], [8.392, 8.304, 21.22], [1.493, 8.005, 23.345], [3.698, 6.134, 19.92], [1.656, 8.318, 21.09], [3.274, 3.363, 19.275], [10.432, 0.52, 19.019], [10.029, 5.924, 19.147], [4.95, 3.443, 21.251], [4.554, 9.872, 16.738], [3.267, 9.814, 20.73], [3.145, 4.52, 20.922], [6.542, 0.478, 18.831], [10.244, 0.092, 24.447], [8.492, 4.19, 24.874], [4.991, 4.189, 24.881], [5.006, 0.457, 20.9], [8.495, 1.384, 24.822], [1.496, 9.444, 24.871], [1.845, 5.845, 17.727], [6.61, 3.159, 19.314], [3.952, 8.555, 19.147], [10.243, 9.12, 23.058], [8.492, 9.442, 24.873], [4.993, 6.632, 24.824], [3.245, 5.339, 24.45], [10.24, 1.342, 22.863], [3.246, 0.089, 24.45], [1.49, 6.634, 24.816], [8.491, 8.01, 17.598], [1.489, 1.385, 24.82], [10.284, 9.829, 20.762], [10.153, 4.515, 20.946], [8.724, 2.826, 17.229], [6.744, 0.09, 24.45], [3.246, 3.87, 23.059], [8.492, 2.754, 23.348], [8.427, 3.102, 21.267], [6.74, 3.871, 23.06], [3.245, 1.343, 22.868], [4.994, 9.44, 24.877], [1.452, 1.892, 19.457], [6.738, 6.593, 22.868], [8.47, 0.26, 20.79], [6.741, 9.121, 23.058], [4.61, 2.222, 17.334], [10.243, 6.592, 22.863], [8.492, 8.005, 23.347], [6.742, 5.339, 24.452], [1.378, 7.033, 19.412], [1.553, 3.075, 21.241], [10.349, 9.145, 17.189], [1.379, 5.578, 20.85], [6.692, 9.832, 20.805], [1.496, 4.192, 24.873], [3.245, 6.593, 22.866], [4.997, 1.383, 24.826], [5.697, 1.286, 15.044], [8.495, 6.631, 24.817], [4.948, 1.927, 19.321], [8.328, 7.134, 19.593], [10.244, 3.868, 23.058], [4.993, 8.003, 23.349], [1.495, 2.754, 23.346], [10.244, 5.34, 24.446], [9.868, 4.977, 15.568], [7.01, 9.37, 17.368], [5.058, 8.352, 21.305], [4.992, 2.752, 23.35], [6.742, 1.345, 22.866], [3.17, 0.71, 19.171], [1.504, 0.338, 21.003], [0.545, 2.638, 14.687], [8.47, 5.583, 21.002], [10.239, 4.416, 17.506], [7.444, 8.438, 13.302], [3.017, 3.78, 17.005], [5.201, 10.228, 10.834], [0.552, 7.776, 16.008], [4.753, 8.534, 15.239], [1.332, 2.776, 17.56], [8.564, 10.456, 16.854], [6.514, 8.639, 15.566], [10.234, 3.217, 19.484], [1.703, 8.813, 18.065], [3.545, 7.556, 16.277], [7.672, 2.046, 13.726], [5.107, 7.735, 13.578], [0.567, 4.457, 14.501], [8.449, 1.835, 19.157], [4.35, 1.019, 16.079], [2.095, 5.072, 15.231], [9.093, 1.665, 15.616], [6.412, 6.068, 19.731], [5.352, 1.976, 12.35], [3.353, 8.841, 17.545], [1.928, 6.666, 16.091], [10.187, 8.378, 19.346], [5.065, 7.288, 19.854], [6.598, 8.463, 19.238]]}, "structure_after_r2SCAN": {"cell_angstrom": [10.5, 10.5, 30.0], "elements": "O Si O Si O O O Si O O Si Si O O Si Si O Si O Si O O O O O O Si O O Si Si O Si O O O O O O O O O Si O Si Si Si Si O O O O O O O O Si Si O O O O Si Si O O Si O O O O Si O O Hf O Hf O O O O O O O Hf Hf O Hf O O O O O O O O O O O Hf O Hf O O O Hf Hf O Hf O Hf O O O O Hf O O O O O Hf Hf Hf O Hf O Hf O O O O O Hf Hf O Hf Hf Hf O Hf O Hf O O O O O Ho Ho Ho Ho O Al O O O O O O O O Al Ho Al O Ho O O Al Al O Al O", "tags": "100110101110011100010110001110011100100000011001011110001000101100111110121121111111111222122111222222212111222122212121222111112221211222211122111111111111111111111111111111", "positions_angstrom": [[7.467, 3.256, 11.265], [8.084, 5.656, 6.547], [2.458, 1.23, 7.743], [1.341, 1.543, 14.804], [3.877, 5.958, 9.803], [4.621, 7.228, 5.452], [2.635, 3.316, 9.736], [8.967, 0.831, 7.131], [2.577, 7.319, 13.138], [3.791, 8.977, 11.488], [3.455, 4.548, 10.487], [7.81, 8.662, 6.748], [7.625, 8.585, 8.382], [7.981, 6.878, 10.225], [1.85, 6.342, 12.114], [7.834, 8.44, 9.955], [8.011, 5.58, 8.175], [2.859, 3.557, 5.714], [8.404, 7.239, 6.22], [9.385, 5.621, 12.338], [5.014, 1.647, 7.19], [8.595, 6.884, 12.796], [1.168, 0.805, 13.367], [6.356, 9.006, 6.116], [0.539, 3.223, 7.912], [4.599, 8.04, 7.915], [5.918, 2.945, 11.06], [9.489, 5.072, 10.774], [8.97, 4.263, 13.143], [5.016, 5.669, 5.866], [3.93, 6.607, 8.342], [6.805, 8.897, 11.078], [1.229, 7.387, 9.172], [2.611, 4.948, 11.797], [9.648, 1.973, 6.183], [4.716, 5.544, 7.444], [3.543, 9.625, 14.138], [10.43, 6.488, 8.899], [6.643, 5.344, 5.782], [5.637, 10.237, 8.705], [2.336, 6.854, 8.099], [2.965, 3.714, 7.325], [6.07, 1.26, 8.337], [0.574, 0.209, 10.916], [3.759, 8.479, 13.003], [10.417, 3.417, 6.393], [4.815, 8.59, 6.386], [10.39, 0.492, 12.394], [9.85, 0.458, 8.426], [9.284, 10.04, 13.052], [6.287, 10.419, 12.996], [0.392, 0.759, 15.898], [1.485, 7.103, 10.756], [3.967, 4.629, 5.119], [7.546, 1.38, 7.69], [0.984, 8.976, 8.991], [6.189, 1.38, 13.567], [3.644, 0.997, 6.601], [3.87, 9.921, 6.171], [9.304, 4.615, 6.162], [4.933, 4.153, 10.968], [1.226, 3.705, 5.41], [9.005, 5.935, 9.449], [8.508, 2.897, 12.447], [8.76, 9.914, 6.344], [3.258, 1.998, 5.354], [10.418, 10.012, 9.619], [2.815, 1.889, 15.326], [5.812, 2.054, 9.73], [0.5, 5.722, 12.901], [9.222, 9.174, 10.273], [2.073, 2.758, 8.278], [9.698, 1.96, 12.018], [3.166, 9.614, 23.048], [6.737, 4.834, 20.86], [8.313, 8.782, 21.211], [1.414, 8.499, 23.333], [3.63, 6.605, 19.938], [1.588, 8.799, 21.086], [3.201, 3.826, 19.278], [10.359, 0.973, 18.984], [9.959, 6.379, 19.142], [4.876, 3.914, 21.243], [4.493, 10.294, 16.701], [3.19, 10.282, 20.714], [3.068, 4.989, 20.924], [6.459, 0.951, 18.828], [10.165, 0.586, 24.436], [8.413, 4.684, 24.862], [4.912, 4.683, 24.869], [4.927, 0.932, 20.9], [8.416, 1.878, 24.811], [1.416, 9.938, 24.86], [1.788, 6.277, 17.77], [6.542, 3.62, 19.309], [3.902, 9.029, 19.139], [10.164, 9.614, 23.046], [8.413, 9.936, 24.862], [4.914, 7.127, 24.812], [3.166, 5.834, 24.438], [10.161, 1.837, 22.851], [3.166, 0.583, 24.438], [1.411, 7.128, 24.805], [8.446, 8.511, 17.611], [1.41, 1.879, 24.808], [10.21, 10.302, 20.747], [10.072, 4.972, 20.927], [8.686, 3.298, 17.244], [6.664, 0.584, 24.438], [3.167, 4.364, 23.047], [8.413, 3.248, 23.336], [8.354, 3.574, 21.244], [6.66, 4.365, 23.048], [3.166, 1.837, 22.856], [4.915, 9.935, 24.865], [1.378, 2.358, 19.438], [6.659, 7.088, 22.856], [8.397, 0.732, 20.765], [6.662, 9.616, 23.046], [4.536, 2.681, 17.313], [10.164, 7.086, 22.852], [8.413, 8.499, 23.336], [6.663, 5.833, 24.44], [1.295, 7.492, 19.428], [1.474, 3.549, 21.224], [10.288, 9.616, 17.204], [1.299, 6.045, 20.858], [6.617, 10.304, 20.792], [1.417, 4.686, 24.862], [3.166, 7.087, 22.854], [4.918, 1.878, 24.814], [5.643, 1.627, 15.014], [8.416, 7.125, 24.806], [4.888, 2.38, 19.317], [8.253, 7.606, 19.598], [10.165, 4.362, 23.047], [4.914, 8.497, 23.337], [1.416, 3.248, 23.334], [10.165, 5.834, 24.435], [9.874, 5.292, 15.536], [6.949, 9.838, 17.346], [4.992, 8.824, 21.293], [4.913, 3.247, 23.338], [6.663, 1.839, 22.854], [3.102, 1.178, 19.155], [1.426, 0.824, 20.986], [0.552, 2.994, 14.615], [8.393, 6.055, 20.99], [10.19, 4.867, 17.523], [7.498, 8.644, 13.349], [2.994, 4.291, 17.083], [5.243, 10.278, 10.859], [0.495, 8.193, 16.067], [4.729, 8.843, 15.216], [1.288, 3.26, 17.528], [8.468, 10.962, 16.817], [6.47, 9.006, 15.593], [10.165, 3.662, 19.467], [1.65, 9.294, 18.075], [3.492, 7.961, 16.324], [7.669, 2.153, 13.662], [5.151, 7.859, 13.656], [0.654, 4.786, 14.571], [8.37, 2.303, 19.147], [4.306, 1.451, 16.085], [2.112, 5.481, 15.31], [9.072, 2.172, 15.618], [6.33, 6.534, 19.728], [5.364, 2.042, 12.29], [3.3, 9.287, 17.54], [1.878, 7.091, 16.14], [10.122, 8.833, 19.36], [4.996, 7.759, 19.846], [6.537, 8.926, 19.226]]}, "notes_on_the_results": {"known_limit": "Where our DFT code holds a lanthanide's 4f shell in the core, it uses pslibrary's PAW files with an added f projector. That projector was set by agreement with VASP, so a repeat in VASP isn't wholly independent. "}, "run_times": ["melt and quench of 2 cells with the learned potential PET-MAD, 64 runs (174 atoms): 2,247 to 5,195 s each on 4 vCPUs (AMD EPYC, Intel Xeon).", "r²SCAN relaxation in our DFT code, 128 runs (174 atoms): 154 to 872 s each on 16 vCPUs (AMD EPYC, Intel Xeon).", "HSE06 single point in our DFT code, 4 runs (174 atoms): 819 to 1,365 s each on 16 vCPUs (AMD EPYC, Intel Xeon)."]}